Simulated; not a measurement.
{"formula": "CrMn2Si6", "space_group": "C222", "property": "band gap", "method": {"name": "HSE06, without phonons or spin–orbit coupling", "program": "dft", "known_error": "In our tests on 44 magnetic insulators of 3d metals, HSE06 missed the measured gap, mostly an edge of absorption, by 0.7 eV on average, and was usually too wide."}, "notes": ["Whether the gap is direct is judged in the zone of the magnetic cell, which is twice as large as the crystal's primitive cell and folds its bands.", "HSE06 can hold up moments and open a false gap in a compound that is really a metal, as many with one d electron or a mixed valence are.", "The remaining notes are on the crystal's structure and ground state.", "r²SCAN puts the magnetic metals Cr, Fe and Co too low in energy beside many of their compounds, so one that has been made can seem unstable, most of all where that element is among its competing phases.", "r²SCAN can choose the wrong magnetic order, or give one to a crystal that really has none."], "caution": "The crystal's structure or ground state is in some doubt; see the notes after the results.", "values": {"band_gap_eV": 0.32, "gap_type": "indirect, but nearly direct", "least_direct_gap_eV": 0.33}, "structure": {"cell": {"a": 4.373, "b": 7.481, "c": 6.381}, "sites": [["Cr", "2a", 0, 0, 0], ["Mn", "4k", 0.25, 0.25, 0.6753], ["Si", "4g", 0, 0.3338, 0], ["Si", "8l", 0.25, 0.0843, 0.3346]], "relaxed_in": "r²SCAN", "starting_structure": "a calculated one from the Alexandria database"}, "ground_state": {"method": "r²SCAN", "program": "dft", "energy_above_hull_meV_per_atom": 82, "band_gap_eV": 0.19, "magnetic_order": "antiferromagnetic"}, "notes_on_the_results": {"notes": ["The remaining notes are on the crystal's structure and ground state.", "Calculated moments can open a gap as narrow as this crystal's in one that is really a metal, as r²SCAN's do in TaSe₂, though a real gap may also be wider."]}, "run_times": {"this_property": ["HSE06 single point with band energies, 4 runs (18 atoms, 45 k-points, spin-polarised): from 58 s to 1.7 min (both of those: bands at 15 k-points) on 16 vCPUs, summing to 5.2 min.", "HSE06 single point (18 atoms, 45 k-points, spin-polarised): 29 s on 16 vCPUs (AMD EPYC).", "Together these used 91 vCPU-minutes."]}}